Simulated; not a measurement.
{"formula": "Y3UN4", "space_group": "I4/mmm", "property": "magnetic ground state among collinear orders", "method": {"name": "r²SCAN", "program": "dft", "known_error": "On compounds of Ce, Yb and the actinides in our tests, it told rightly whether a magnet has a net moment or is an antiferromagnet in 29 of 41, and gave moments to 30 of 43 that have no magnetic order. Its competing phases and elements may have used any of our builds. Put on one zero, their energies agreed within 0.13 meV per atom in nine of ten, but about one magnetic run in fifty ended in another state."}, "notes": ["The moments are spins alone, and a site's is that within a sphere whose radius is about 0.4 of its atom's shortest bond.", "A label such as N1 counts that element's sites, in the structure's order.", "The values with spin–orbit coupling rest on a further run, with no atom moved and the spins started along c. All the others leave it out. A small change in an actinide's spin doesn't show that the coupling matters little.", "The polarisation is averaged over about 0.1 eV.", "A partly filled 5f shell has several states in r²SCAN, and a calculation can end in one that is up to 0.1 eV per atom above the lowest, with another gap and another ranking of the magnetic orders. In our tests, r²SCAN's volumes for metals with moments on uranium ran from 4% too small to 7% too large. In our tests against measurement, r²SCAN bound U₂N₃ too strongly, by 0.12 to 0.15 eV per atom, though it had UN's formation energy right.", "The moments on uranium are the spins alone, without the orbital moment, which opposes the spin and is usually as large or larger. The real moments on uranium, and their order, may be quite different, and in many such metals they vanish.", "DFT can miss strong correlation in the 5f bands of uranium, so the real states at the Fermi level may be quite different.", "r²SCAN can give a metal moments that are too large, or that the real one lacks, and can choose the wrong order."], "caution": "Some of these results are doubtful; see the notes after them.", "values": {"magnetic_order": "ferromagnetic", "kind_of_order_is_decided_in_this_method": false, "net_moment_μB_per_formula_unit": 1.81, "magnetisation_T": 0.18, "site_moments_μB": {"U": [1.43, 1.4], "N1": -0.06, "N2": -0.04}, "spin_polarisation_at_fermi_level_percent": 17, "with_spin_orbit": {"sizes_of_spin_moments_μB": {"U": 1.3}, "net_spin_moment_μB_per_formula_unit": 1.77}, "without_it_on_the_same_k_points": {"sizes_of_spin_moments_μB": {"U": 1.44}, "net_spin_moment_μB_per_formula_unit": 1.94}, "list_of_orders_from_another_structure_or_filling": [{"order": "spins opposed in half of the U–U pairs at 4.89 Å and half at 5.99 Å", "energy_meV_per_magnetic_atom": -55}, {"order": "spins opposed in none of the U–U pairs at 4.89 Å and all at 5.99 Å", "energy_meV_per_magnetic_atom": -33}, {"order": "parallel spins", "energy_meV_per_magnetic_atom": 0}, {"order": "spins opposed in all of the U–U pairs at 4.89 Å and half at 5.99 Å", "energy_meV_per_magnetic_atom": 12.0}]}, "structure": {"cell": {"a": 4.909, "c": 9.738}, "sites": [["Y", "2a", 0, 0, 0], ["Y", "4d", 0, 0.5, 0.25], ["U", "2b", 0, 0, 0.5], ["N", "4c", 0, 0.5, 0], ["N", "4e", 0, 0, 0.2626]], "relaxed_in": "r²SCAN", "starting_structure": "a calculated one, made by putting other elements into a structure from the Materials Project or the Crystallography Open Database and relaxing it with the learned potential PET-OMat"}, "ground_state": {"method": "r²SCAN", "program": "dft", "energy_above_hull_meV_per_atom": 16}, "notes_on_the_results": {"notes": ["By their coarse meshes of k-points, the list's energies can be several meV off.", "The magnetic order is undecided, since an order that lay near or below parallel spins in rougher runs has no final run on this structure. The values are for the lowest that has one. The pairs that N bridges at over 140° are U–N–U at 4.91 Å (180°).", "This is the lowest state found from seven collinear starts. The list's distances and energies, per U, are from rougher runs with fewer k-points, on the structure to which parallel spins first relaxed. With the two compared states relaxed and with the full k-points, the best other state lies 10.3 meV per U higher. The list leaves out the state without moments, which lies at +263.", "Parallel spins gain 76 meV per U on leaving the crystal's symmetry, under which the electrons share a degenerate level's orbitals equally. That comes from filling some of those orbitals rather than others, together with the distortion, and mostly from the filling if the atoms hardly move.", "Spin–orbit coupling, which the search of orders leaves out, splits an f shell's levels by itself, so the real crystal may gain nothing by distorting.", "A distortion to a lower symmetry shifts atoms by up to 0.02 Å, which is averaged out in the structure that is given.", "Another order, which lay 33 meV per U below parallel spins in the rougher runs, has no final run on this state's structure. So their lead may be smaller.", "The list is from before parallel spins gained 76 meV per U, so its differences hold much of that gain, and aren't couplings of the spins."]}}